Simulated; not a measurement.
{"formula": "Sr2PdZnGa2", "space_group": "Ibam", "property": "relaxed structure and formation energy", "method": {"name": "r²SCAN", "program": "dft", "known_error": "On alloys and other crystals with few anions or none in our tests, it missed measured formation enthalpies by 0.05 eV per atom and volumes by 1.5% on average. Its competing phases and elements may have used any of our builds. Put on one zero, their energies agreed within 0.13 meV per atom in nine of ten, but about one magnetic run in fifty ended in another state."}, "notes": ["A learned potential took the relaxation's first steps, and DFT finished it. No distortion of lower symmetry was looked for, except any that an order of spins or orbitals brings, so the crystal may be unstable against one.", "The hull is built from a list of measured and predicted phases of these elements, in the same method. Most of those were relaxed by a learned potential and then loosely by DFT, which in a few left the potential's cell as it was.", "In our tests the cohesive energies of 22 transition metals missed by 0.4 eV per atom on average, and a compound carries its elements' errors in proportion.", "The states at the Fermi level are averaged over about 0.1 eV.", "Our list of phases has no other structure of this formula, so none was compared."], "values": {"formation_energy_eV_per_atom": -0.525, "energy_above_hull_meV_per_atom": 63, "cohesive_energy_eV_per_atom": 3.0, "band_gap_eV": 0.0, "states_at_fermi_level_per_eV_per_atom": 0.62, "unenhanced_sommerfeld_coefficient_mJ_per_K2_per_mol_of_atoms": 1.46, "density_g_per_cm3": 5.51, "volume_Å3_per_atom": 24.45, "magnetic_order": "none", "dimensions_of_bonding": 3, "is_polar": false, "nearest_neighbours_Å": {"Pd–Ga": 2.59, "Zn–Ga": 2.62, "Sr–Zn": 3.23}, "neighbours": {"Sr": "2 Zn at 3.23 Å, 2 Pd at 3.24 Å, 6 Ga at 3.31 to 3.66 Å and 4 Sr (2 at 4.11 and 2 at 4.13 Å)", "Pd": "4 Ga at 2.59 Å, 2 Zn at 3.16 Å, 2 Pd at 3.18 Å and 4 Sr at 3.24 Å [distorted cuboctahedron]", "Zn": "4 Ga at 2.62 Å, 2 Pd at 3.16 Å, 2 Zn at 3.18 Å and 4 Sr at 3.23 Å [distorted cuboctahedron]", "Ga": "2 Pd at 2.59 Å, 2 Zn at 2.62 Å and 6 Sr at 3.31 to 3.66 Å"}, "lowest_mixture_of_other_formulas": [{"formula": "SrGa2", "space_group": "P6/mmm", "share_of_atoms": 0.5, "formation_energy_eV_per_atom": -0.602, "structure_is_from": "the Materials Project"}, {"formula": "SrPdZn", "space_group": "P6_3/mmc", "share_of_atoms": 0.5, "formation_energy_eV_per_atom": -0.573, "structure_is_from": "Alexandria"}], "energy_above_that_mixture_meV_per_atom": 63}, "structure": {"cell": {"a": 6.32, "b": 14.581, "c": 6.368}, "sites": [["Sr", "8j", 0.2485, 0.3399, 0], ["Pd", "4a", 0, 0, 0.25], ["Zn", "4b", 0.5, 0, 0.25], ["Ga", "8j", 0.247, 0.091, 0]], "relaxed_in": "r²SCAN", "before_relaxation": {"source": "a calculated one from the Alexandria database", "space_group": "Ibam", "cell": {"a": 6.341, "b": 14.853, "c": 6.325}, "sites": [["Sr", "8j", 0.2458, 0.3383, 0], ["Pd", "4a", 0, 0, 0.25], ["Zn", "4b", 0.5, 0, 0.25], ["Ga", "8j", 0.2429, 0.0949, 0]]}}, "notes_on_the_results": {"notes": ["The formation energy is relative to fcc Sr (ferromagnetic in r²SCAN, unlike the real metal; the moments lower that metal by about 8 meV per Sr atom), fcc Pd (ferromagnetic in r²SCAN, unlike the real metal; the moments lower that metal by about 10 meV per Pd atom), hcp Zn and α-Ga.", "No lower state came from starting with parallel spins."]}, "run_times": {"relaxation_and_ground_state": ["The learned potential PET-MAD, first guess at the structure, which DFT may not use (12 atoms): 16 s on 4 vCPUs (AMD EPYC).", "r²SCAN single point, 4 runs (12 atoms): from 14 s (120 k-points, light settings) to 24 s (120 k-points, spin-polarised, light settings) on 4 vCPUs (AMD EPYC), summing to 76 s.", "r²SCAN single point (12 atoms, 320 k-points): 13 s on 16 vCPUs (Intel Xeon).", "r²SCAN relaxation (12 atoms, 128 k-points, 6 steps): 17 s on 16 vCPUs (AMD EPYC).", "r²SCAN single point with band energies (12 atoms, 147 k-points, bands at 169 k-points): 22 s on 16 vCPUs (AMD EPYC).", "Together these used 20 vCPU-minutes."]}}